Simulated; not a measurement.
{"formula": "Nd4Ge3S12", "space_group": "R3c", "property": "effective masses", "method": {"name": "r²SCAN without spin–orbit coupling or phonons, as the bare bands' conductivity masses, averaged over each edge's carriers at 300 K", "program": "Our DFT code and BoltzTraP2 26.3.1"}, "notes": ["A carrier's mass is the harmonic mean over directions.", "The distance to the next band is the least at one k-point, among the states within 0.1 eV of the edge.", "Real 4f levels, which are left out, can lie within the gap, and then take the place of a band edge.", "Spin–orbit coupling splits a degenerate valence top, and can make the holes' density-of-states mass lighter.", "Coordinates of k are in the reciprocal axes of the conventional cell.", "The remaining notes are on the crystal's structure and ground state.", "Nd is calculated as trivalent, with its 4f electrons held in the core, so their moment and levels are left out. Its PAW file is pslibrary's, regenerated with an added f projector that was set by agreement with VASP.", "The gap in r²SCAN is usually too narrow, but the 4f levels that are left out, above all Pr's and Tb's, can really lie inside a wide gap, and make the real one narrower still."], "caution": "Some of these results are doubtful; see the notes after them.", "values": {"electron_mass_mₑ": 3.2, "electron_masses_by_direction_mₑ": {"in the ab plane": 4.7, "along c": 2.0}, "electron_density_of_states_mass_mₑ": 7.1, "effective_density_of_conduction_states_at_300_K_per_cm3": 4.7e+20, "conduction_bottom_at": "near k = (0, 0.67, 0.05)", "distance_to_the_next_conduction_band_eV": 0.0, "hole_mass_mₑ": 1.9, "hole_masses_by_direction_mₑ": {"in the ab plane": 1.7, "along c": 2.5}, "hole_density_of_states_mass_mₑ": 3.4, "effective_density_of_valence_states_at_300_K_per_cm3": 1.6e+20, "valence_top_at": "Γ", "distance_to_the_next_valence_band_eV": 0.0}, "structure": {"cell": {"a": 19.434, "c": 7.998}, "sites": [["Nd", "6a", 0, 0, 0], ["Nd", "18b", 0.0051, 0.2334, 0.2116], ["Ge", "18b", 0.1466, 0.4675, 0.3268], ["S", "18b", 0.0635, 0.3933, 0.526], ["S", "18b", 0.0872, 0.2016, 0.5034], ["S", "18b", 0.1237, 0.0609, 0.25], ["S", "18b", 0.1527, 0.3792, 0.1643]], "relaxed_in": "r²SCAN", "starting_structure": "a calculated one from the Materials Project"}, "ground_state": {"method": "r²SCAN", "program": "our DFT code", "energy_above_hull_meV_per_atom": 0, "magnetic_order_without_4f_moments": "none"}, "notes_on_the_results": {"notes": ["Two bands meet at the valence top, to within 5 meV."], "on_the_method": {"known_error": "We have no test on bands as narrow as its electrons', whose masses depend strongly on the functional, and whose real carriers often hop as small polarons."}}, "run_times": {"this_property": ["Our DFT code, r²SCAN single point with band energies, 7 runs (38 atoms, 3×3×3 k-mesh): from 12 s (bands at 2 k-points) to 3.5 min (bands at 320 k-points) on 16 vCPUs (AMD EPYC), summing to 12 min.", "BoltzTraP2, band interpolation and Boltzmann transport (38 atoms, 12 bands, 414 irreducible k-points): 16 s on 4 vCPUs (AMD EPYC).", "Together these used 3.3 vCPU-hours."]}}